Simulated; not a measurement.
{"formula": "Sc2Ir2Ga3", "space_group": "C2/m", "property": "orbital make-up of the electronic states", "method": {"name": "r²SCAN, with Löwdin's projections of the states", "program": "our DFT code", "known_error": "In our tests on 61 crystals, our DFT code and VASP agreed within 0.05 eV on a centre and 1 point on a share nine times in ten, but another choice of orbitals often changes a share by 10 to 60% of itself, and typically moves a centre by 0.1 eV, or by 0.3 for an early metal's d and 0.7 for a metal's p."}, "notes": ["Our DFT code projects the states on free atoms' orbitals, made orthogonal by Löwdin's method, and our own script averages over energy, so counts and shares are approximate.", "A shell's centre is the mean energy of the middle 80% of its filled states, over all its element's atoms, and its marks are the means around their 10% and 90% points. Its count includes its share of the bonds, so a formally empty shell has one too.", "Energies are from the Fermi level, and states are counted down to −12 eV, or −17 for Sc 3d, Ga 4s and Ga 4p. A shell may have gaps between its marks, so its centre is a mean and needn't be a level. Weight in a distant band can pull a mark far out, and the centre too.", "Densities of states are of both spins, and are converged to about 5%, except beside narrow peaks and in dips. Those at the Fermi level are averaged over about 0.1 eV, so beside a steep edge they take in its tail.", "The rest of the states lies in shells that aren't named, such as most elements' outer s, or in no orbital, as between the atoms. Most metals' empty p shells aren't projected on, so their neighbours' counts and shares take in part of that weight.", "The d shell of Sc is wide enough to take in part of the neighbours' states, so its weight in the filled states and at the Fermi level can be too high.", "These states are calculated without spin–orbit coupling, which would split Ir 5d."], "structure": {"cell": {"a": 9.414, "b": 4.106, "c": 6.583, "beta": 111.03}, "sites": [["Sc", "4i", 0.3452, 0, 0.2189], ["Ir", "4i", 0.3611, 0, 0.7999], ["Ga", "2a", 0, 0, 0], ["Ga", "4i", 0.1269, 0, 0.4512]], "relaxed_in": "r²SCAN", "starting_structure": "a calculated one from the Alexandria database"}, "values": {"filled_shells": {"Sc 3d": {"electrons_per_atom": 1.8, "centre_eV": -2.39, "lower_mark_eV": -5.8, "upper_mark_eV": -0.4}, "Ir 5d": {"electrons_per_atom": 8.1, "centre_eV": -2.98, "lower_mark_eV": -4.9, "upper_mark_eV": -1.4}, "Ga 4s": {"electrons_per_atom": 1.1, "centre_eV": -7.12, "lower_mark_eV": -9.7, "upper_mark_eV": -2.3}, "Ga 4p": {"electrons_per_atom": 2.3, "centre_eV": -3.64, "lower_mark_eV": -7.7, "upper_mark_eV": -0.7}}, "states_at_the_fermi_level_per_eV_per_atom": 0.46, "mean_states_per_eV_per_atom_in_ranges_from_the_fermi_level": {"−1.5 to 0 eV": 0.52, "−0.3 to 0 eV": 0.42, "0 to 0.3 eV": 0.48, "0 to 1.5 eV": 0.42}, "shares_at_the_fermi_level_percent": {"Sc 3d": 40, "Ga 4p": 29, "Ir 5d": 16, "Ga 4s": 3, "the rest": 11}, "states_at_the_fermi_level_per_eV_per_atom_of_its_element": {"Sc 3d": 0.65, "Ir 5d": 0.26, "Ga 4s": 0.033, "Ga 4p": 0.31}}, "ground_state": {"method": "r²SCAN", "program": "our DFT code", "energy_above_hull_meV_per_atom": 35, "magnetic_order": "none"}, "notes_on_the_results": {"notes": ["Within 1.5 eV of the Fermi level the density of states, per eV and atom and averaged over about 0.1 eV, is highest (0.62) at −1.05 eV. Within 1.5 eV of the Fermi level it is lowest (0.33) at +1.30 eV."]}, "run_times": {"this_property": ["Our DFT code, r²SCAN single point with density of states (7 atoms, 600 k-points, 3,564-point k-mesh for the density of states): 39 s on 16 vCPUs (AMD EPYC)."]}}